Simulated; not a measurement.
{"formula": "Sc6NiIn2", "space_group": "P-62m", "property": "relaxed structure and formation energy", "method": {"name": "r²SCAN", "program": "dft", "known_error": "On alloys and other crystals with few anions or none in our tests, it missed measured formation enthalpies by 0.05 eV per atom and volumes by 1.5% on average. Its competing phases and elements may have used any of our builds. Put on one zero, their energies agreed within 0.13 meV per atom in nine of ten, but about one magnetic run in fifty ended in another state."}, "notes": ["A learned potential took the relaxation's first steps, and DFT finished it. No distortion of lower symmetry was looked for, except any that an order of spins or orbitals brings, so the crystal may be unstable against one.", "The hull is built from a list of measured and predicted phases of these elements, in the same method. Most of those were relaxed by a learned potential and then loosely by DFT, which in a few left the potential's cell as it was.", "In our tests the cohesive energies of 22 transition metals missed by 0.4 eV per atom on average, and a compound carries its elements' errors in proportion.", "The states at the Fermi level are averaged over about 0.1 eV.", "A label such as Sc1 counts that element's sites, in the structure's order.", "The formation energy is relative to hcp Sc (ferromagnetic in r²SCAN, unlike the real metal; the moments lower that metal by about 40 meV per Sc atom), ferromagnetic fcc Ni and tetragonal In.", "Our list of phases has no other structure of this formula, so none was compared.", "r²SCAN can give a metal moments that are too large, or that the real one lacks, and can choose the wrong order."], "values": {"formation_energy_eV_per_atom": -0.43, "energy_above_hull_meV_per_atom": 11, "cohesive_energy_eV_per_atom": 4.17, "band_gap_eV": 0.0, "states_at_fermi_level_per_eV_per_atom": 0.67, "unenhanced_sommerfeld_coefficient_mJ_per_K2_per_mol_of_atoms": 1.58, "density_g_per_cm3": 4.64, "volume_Å3_per_atom": 22.19, "magnetic_order": "ferromagnetic", "kind_of_order_is_decided_in_this_method": true, "net_moment_μB_per_formula_unit": 3.19, "dimensions_of_bonding": 3, "is_polar": false, "nearest_neighbours_Å": {"Sc–Ni": 2.61, "Sc–In": 3.05}, "neighbours": {"Sc1": "4 In at 3.05 Å, 1 Ni at 3.19 Å and 8 Sc (4 at 3.29, 2 at 3.47 and 2 at 3.48 Å)", "Sc2": "2 Ni at 2.61 Å (84° apart), 2 In at 3.17 Å and 10 Sc at 3.29 to 3.48 Å", "Ni": "9 Sc (6 at 2.61 and 3 at 3.19 Å)", "In": "9 Sc (6 at 3.05 and 3 at 3.17 Å) and 2 In at 3.48 Å"}, "shortest_distances_of_other_pairs_Å": {"Ni–Ni": 3.48}, "lowest_mixture_of_other_formulas": [{"formula": "Sc8NiIn3", "space_group": "P6_3mc", "share_of_atoms": 0.857, "formation_energy_eV_per_atom": -0.453, "structure_is_by_analogy": true}, {"formula": "Sc12Ni5In", "space_group": "Immm", "share_of_atoms": 0.143, "formation_energy_eV_per_atom": -0.371, "structure_is_from": "Alexandria"}], "energy_above_that_mixture_meV_per_atom": 11}, "structure": {"cell": {"a": 8.139, "c": 3.482}, "sites": [["Sc", "3f", 0.3924, 0, 0], ["Sc", "3g", 0.7618, 0, 0.5], ["Ni", "1a", 0, 0, 0], ["In", "2d", "1/3", "2/3", 0.5]], "relaxed_in": "r²SCAN", "before_relaxation": {"source": "a calculated one from the Alexandria database", "space_group": "P-62m", "cell": {"a": 8.172, "c": 3.488}, "sites": [["Sc", "3f", 0.3871, 0, 0], ["Sc", "3g", 0.7596, 0, 0.5], ["Ni", "1a", 0, 0, 0], ["In", "2d", "1/3", "2/3", 0.5]]}}, "notes_on_the_results": {"notes": ["The relaxed crystal is itself among the listed phases, one from Alexandria."]}, "run_times": {"relaxation_and_ground_state": ["The learned potential PET-OMat, first guess at the structure, which DFT may not use (9 atoms): 10 s on 4 vCPUs (AMD EPYC).", "r²SCAN single point, 9 runs (9 atoms): from 11 s (275 k-points, light settings) to 76 s (275 k-points, spin-polarised, light settings) on 4 vCPUs (AMD EPYC), summing to 6.0 min.", "r²SCAN single point, 3 runs (18 atoms, spin-polarised): from 55 s (150 k-points, light settings) to 67 s (198 k-points, light settings) on 16 vCPUs (AMD EPYC), summing to 3.0 min.", "r²SCAN relaxation, 3 runs (spin-polarised): from 22 s (9 atoms, 275 k-points, 5 steps) to 52 s (18 atoms, 96 k-points, 5 steps) on 16 vCPUs (AMD EPYC), summing to 1.8 min.", "r²SCAN single point with band energies (9 atoms, 504 k-points, bands at 118 k-points, spin-polarised): 31 s on 16 vCPUs (AMD EPYC).", "Together these used 1.8 vCPU-hours."]}}